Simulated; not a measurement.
{"formula": "TiIr", "space_group": "P4/mmm", "property": "Raman spectrum", "method": {"name": "harmonic modes at Γ, from force constants by perturbation theory in r²SCAN", "program": "The DFT code, with our own scripts for the modes and their symmetries", "known_error": "In our tests on 8 metals, half of 23 measured Raman lines were met within 2.1%, but three were 13 to 15% off."}, "notes": ["The k-points can move a metal's low modes far: in our tests a denser mesh raised one by half in one metal, and made a large imaginary one real in another.", "The values leave out spin–orbit coupling.", "The remaining notes are on the crystal's structure and ground state.", "A real form can lie above another if it is made at high pressure or temperature. DFT can also misrank two forms, as r²SCAN puts rutile above anatase, and hcp Co above bcc."], "caution": "Some of these results are doubtful; see the notes after them.", "structure": {"cell": {"a": 2.925, "c": 3.475}, "sites": [["Ti", "1a", 0, 0, 0], ["Ir", "1d", 0.5, 0.5, 0.5]], "relaxed_in": "r²SCAN", "starting_structure": "a measured one from the Crystallography Open Database"}, "values": {"lines_allowed_by_symmetry": 0, "strongest_line_cm-1": null, "strongest_line_percent_of_area": null, "strongest_line_efficiency_1e-9_per_cm_per_sr": 0, "total_efficiency_1e-9_per_cm_per_sr": 0, "lines": [], "optical_modes_by_where_symmetry_allows_them": {"infrared": "A2u + Eu"}}, "ground_state": {"method": "r²SCAN", "program": "dft", "energy_above_hull_meV_per_atom": 24, "magnetic_order": "none"}, "notes_on_the_results": {"notes": ["There is no first-order Raman line. Weaker scattering by pairs of phonons isn't calculated.", "Its harmonic spectrum, by frozen waves, has a mode of 90i cm⁻¹ at R, so the crystal may distort at 0 K, and all of this is for the undistorted structure.", "The remaining notes are on the crystal's structure and ground state.", "The crystal lies 24 meV per atom above another structure of this formula, one from OQMD in space group Cmmm."]}, "run_times": {"this_property": ["r²SCAN DFPT Γ-point phonons with their ground state (2 atoms, 6,292 k-points): 69 s on 16 vCPUs (AMD EPYC)."]}}